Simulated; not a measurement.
{"formula": "Ba3W2O9", "space_group": "R-3m", "property": "large polarons", "method": {"name": "r²SCAN, by Fröhlich's model and Feynman's solution of it, from the band masses, the Born charges and the vibrations at Γ", "program": "dft", "known_error": "In our tests on six simple semiconductors and halides, the electrons' coupling lay within 20% of the value that follows from measurements in five (listed by Devreese, arXiv:cond-mat/0004497) and was half of it in CuCl (whose measured phonon we took from memory), and holes, edges of d or f bands and compounds of Pb, Bi or Po weren't tested."}, "notes": ["Spin–orbit coupling is left out. Where an edge is made of the levels of W, other than s levels, it can change that carrier's mass severalfold, and the other values change with the mass.", "Masses are in electron masses, at the polar phonons' energy from each band edge, and α is the Fröhlich coupling. The model leaves out short-range forces, which can trap a carrier whatever its α.", "Here k is in the reciprocal vectors of the cell that is given.", "The remaining notes are on the crystal's structure and ground state.", "In a wide-gap oxide of Ti, V, Nb, Ta, Mo or W, the gap in r²SCAN is typically 0 to 15% below the measured edge of absorption, by our tests."], "caution": "Some of these results are doubtful; see the notes after them.", "values": {"electron_frohlich_coupling": null, "electron_polaron_binding_meV": null, "electron_polaron_mass_m_e": null, "hole_frohlich_coupling": null, "hole_polaron_binding_meV": null, "hole_polaron_mass_m_e": null, "mean_longitudinal_polar_phonon_meV": null}, "structure": {"cell": {"a": 5.742, "c": 20.9}, "sites": [["Ba", "3a", 0, 0, 0], ["Ba", "6c", 0, 0, 0.2122], ["W", "6c", 0, 0, 0.3944], ["O", "9e", 0.5, 0, 0], ["O", "18h", 0.1584, 0.8416, 0.5624]], "relaxed_in": "r²SCAN", "starting_structure": "a calculated one from the Open Quantum Materials Database"}, "ground_state": {"method": "r²SCAN", "program": "dft", "energy_above_hull_meV_per_atom": 0, "magnetic_order": "none"}, "notes_on_the_results": {"notes": ["A vibration at Γ is imaginary, at 73i cm⁻¹, so the crystal would distort. That vibration's kinetic energy is 89% O.", "ε∞ is 4.49. What follows is for the undistorted crystal, and leaves out any vibration that stays imaginary with the long wave's own field. By the others, 1/ε∞ − 1/ε₀, as a mean over directions, is 0.250, which is over 1/ε∞, as it can be only in an unstable crystal. The longitudinal polar modes that screen most lie between 11 and 99 meV. One mean stands for them only roughly. Of all this, only ε∞ counts as a value.", "Electrons, at Γ: the conductivity mass is 1.0, and α uses ⟨√m⟩² = 1.0. Summed over the polar modes, α is 5.71, and with a mean phonon of 36 meV the length √(ħ/2mω) is 10.1 Å. The polaron is bound by 230 meV, and its mass is 5.1. The polaron's binding and mass are unsure, since so strongly coupled a carrier may well trap itself and hop, which a large polaron's model doesn't describe. None of these numbers for the electrons counts as a value, since the crystal would distort.", "Holes, at a point near k = (0.29, 0, 0.2): the conductivity mass is 2.9, and α uses ⟨√m⟩² = 3.8. Summed over the polar modes, α is 9.98, and with a mean phonon of 40 meV the length √(ħ/2mω) is 5.0 Å. The polaron is bound by 535 meV, and its mass is 1400. With the band's anisotropy, the coupling is taken to add to the polaron's mass as α = 13.42 would in a round band. By direction and band, the masses run from about 1.5 to 25 or more, so one mass stands for them only roughly. The polaron's binding and mass are unsure, since so strongly coupled a carrier may well trap itself and hop, which a large polaron's model doesn't describe. None of these numbers for the holes counts as a value, since the crystal would distort, and since in r²SCAN another valley at the zone-boundary point k = (0, 0, 1.5), or a flat stretch of the band, lies within 0.05 eV of their edge, and the model leaves that out."]}, "run_times": {"this_property": ["r²SCAN DFPT Γ-point phonons, permittivity and Born charges with their ground state (14 atoms, 4×4×4 k-mesh, further k-points of its own for the field's response): 25 s on 16 vCPUs (AMD EPYC).", "r²SCAN single point with band energies, 5 runs (14 atoms, 4×4×4 k-mesh): from 7 s (bands at 1 k-point) to 19 s (bands at 56 k-points) on 4 vCPUs (AMD EPYC), summing to 53 s.", "r²SCAN single point with band energies (14 atoms, 4×4×4 k-mesh, bands at 197 k-points): 9 s on 16 vCPUs (AMD EPYC).", "Together these used 13 vCPU-minutes."]}}